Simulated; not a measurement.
{"formula": "Rb2TlNpBr6", "space_group": "P2_1/c", "property": "relaxed structure and formation energy", "method": {"name": "r²SCAN+U (U = 1 eV on Np)", "program": "dft", "known_error": "On 18 oxides and halides of Np and Pu in our tests, each left out of the fit of its elements' energies, it missed measured formation enthalpies by 0.04 eV per atom on average, but, partly against estimated enthalpies, it put some halides 0.05 to 0.27 too low."}, "notes": ["A learned potential took the relaxation's first steps, and DFT finished it. No distortion of lower symmetry was looked for, except any that an order of spins or orbitals brings, so the crystal may be unstable against one.", "The values with spin–orbit coupling rest on a further run, with no atom moved and the spins started along c. All the others leave it out.", "The hull is built from a list of measured and predicted phases of these elements, in the same method. Most of those were relaxed by a learned potential and then loosely by DFT, which in a few left the potential's cell as it was.", "The energies of the metals with a U, and of O₂, F₂ and Cl₂, each have a shift that is fitted to measured formation enthalpies.", "In our tests on halides, partly against estimated enthalpies, the method favoured trivalent Np too much, by up to 0.25 eV per atom, which bears on the energy above the hull.", "A label such as Br1 counts that element's sites, in the structure's order.", "The formation energy is relative to bcc Rb, hcp Tl, Np's fitted energy and solid Br₂.", "Our list of phases has no other structure of this formula, so none was compared.", "The moments on neptunium are the spins alone, without the orbital moment, which opposes the spin and is usually as large or larger. The real moments on neptunium, and their order, may be quite different, or they may vanish.", "Neptunium has no stable isotope, so this crystal is radioactive.", "The formation energy isn't corrected for spin–orbit coupling.", "In our tests on NpO₂ and PuO₂, the gap in r²SCAN+U was 0.9 to 1.4 eV too narrow (against the measured gaps in McCleskey et al., J. Appl. Phys. 113, 013515, 2013).", "With spin–orbit coupling a gap in r²SCAN+U is usually too narrow, so it needn't be nearer the real one than the gap without.", "r²SCAN+U can choose the wrong magnetic order, or give one to a crystal that really has none."], "caution": "Some of these results are doubtful; see the notes after them.", "values": {"formation_energy_eV_per_atom": -1.804, "energy_above_hull_meV_per_atom": 22, "band_gap_eV": 2.78, "gap_is_direct": false, "least_direct_gap_eV": 2.81, "density_g_per_cm3": 4.56, "volume_Å3_per_atom": 39.73, "magnetic_order": "ferromagnetic", "kind_of_order_is_decided_in_this_method": false, "net_moment_μB_per_formula_unit": 4.0, "band_gap_with_spin_orbit_eV": 2.52, "dimensions_of_bonding": 3, "is_polar": false, "nearest_neighbours_Å": {"Np–Br": 2.9, "Tl–Br": 3.27, "Rb–Br": 3.44}, "neighbours": {"Rb": "8 Br at 3.44 to 4.20 Å [1 more Br at 4.84 Å]", "Tl": "6 Br (2 at 3.27, 2 at 3.29 and 2 at 3.31 Å) [TlBr₆ octahedron, angles 85 to 95°]", "Np": "6 Br (2 at 2.90, 2 at 2.91 and 2 at 2.92 Å) [NpBr₆ octahedron]", "Br1": "1 Np at 2.91 Å, 1 Tl at 3.29 Å and 3 Rb (1 at 3.47, 1 at 3.66 and 1 at 4.00 Å)", "Br2": "1 Np at 2.92 Å, 1 Tl at 3.31 Å and 3 Rb (1 at 3.51, 1 at 3.66 and 1 at 4.20 Å)", "Br3": "1 Np at 2.90 Å, 1 Tl at 3.27 Å and 2 Rb at 3.44 Å"}, "lowest_mixture_of_other_formulas": [{"formula": "Rb2NpBr5", "space_group": "Pnma", "share_of_atoms": 0.8, "formation_energy_eV_per_atom": -2.038, "structure_is_by_analogy": true}, {"formula": "TlBr", "space_group": "Cmcm", "share_of_atoms": 0.2, "formation_energy_eV_per_atom": -0.975, "structure_is_from": "the Materials Project"}], "energy_above_that_mixture_meV_per_atom": 22}, "structure": {"cell": {"a": 7.926, "b": 8.705, "c": 13.756, "beta": 123.15}, "sites": [["Rb", "4e", 0.212, 0.0857, 0.7477], ["Tl", "2a", 0, 0, 0], ["Np", "2d", 0.5, 0, 0.5], ["Br", "4e", 0.1456, 0.1763, 0.4437], ["Br", "4e", 0.2696, 0.7146, 0.4344], ["Br", "4e", 0.3917, 0.0497, 0.264]], "relaxed_in": "r²SCAN+U (U = 1 eV on Np)", "before_relaxation": {"source": "a calculated one from the Alexandria database", "space_group": "P2_1/c", "cell": {"a": 8.093, "b": 8.681, "c": 14.113, "beta": 124.24}, "sites": [["Rb", "4e", 0.2193, 0.0778, 0.749], ["Tl", "2a", 0, 0, 0], ["Np", "2d", 0.5, 0, 0.5], ["Br", "4e", 0.1542, 0.1812, 0.4419], ["Br", "4e", 0.2662, 0.7183, 0.4357], ["Br", "4e", 0.3898, 0.0475, 0.268]]}}, "notes_on_the_results": {"notes": ["Through its 6 Br, Tl shares corners with 6 Np. Through its 6 Br, Np shares corners with 6 Tl. That count leaves out Rb.", "The magnetic order is undecided, since the lowest states are too close to rank with confidence. The spins lie 7.9 Å or more apart and hardly couple, so they would be paramagnetic at all but the lowest temperatures.", "Occupations of the f shells' natural orbitals, out of 1 for each spin, with U = 1 eV on Np: Np, majority 1.00 × 4, 0.04 × 2, 0.01 and minority 0.04, 0.03 × 2, 0.01 × 3, 0.00. These 5f orbitals are found without spin–orbit coupling, which would mix them, so the real states are combinations of them.", "The electrons with a U may settle in several states, and this is the lowest that a search found in this cell.", "The band gap is indirect, from the zone-boundary point k = (0, 0.5, 0.5) to the zone-boundary point k = (0.5, 0.5, −0.5). Both edges of the gap belong to the majority spin. The least direct gap within one spin lies at the zone-boundary point k = (0, 0.5, 0.5). Here k is in the reciprocal axes of the conventional cell."]}, "run_times": {"relaxation_and_ground_state": ["The learned potential PET-OMat, first guess at the structure, which DFT may not use (20 atoms): 11 s on 4 vCPUs (AMD EPYC).", "r²SCAN+U single point, 5 runs (20 atoms, spin-polarised): from 61 s to 3.5 min (both of those: 12 k-points) on 4 vCPUs, summing to 7.8 min.", "r²SCAN+U single point, 8 runs (spin-polarised, light settings): from 18 s (20 atoms, 12 k-points) to 45 s (40 atoms, 9 k-points) on 16 vCPUs, summing to 3.9 min.", "r²SCAN+U search for the lowest filling of the orbitals, 2 runs (20 atoms, 4 k-points, spin-polarised, light settings): 90 s to 2.8 min each on 4 vCPUs (Intel Xeon).", "r²SCAN+U relaxation, 3 runs (20 atoms, spin-polarised): from 4.7 min (60 k-points, 2 steps) to 7.5 min (12 k-points, 14 steps) on 16 vCPUs, summing to 18 min.", "r²SCAN+U single point with band energies, 3 runs (20 atoms, spin-polarised): from 33 s (8 k-points, bands at 15 k-points) to 2.5 min (60 k-points, bands at 43 k-points) on 16 vCPUs (Intel Xeon), summing to 5.5 min.", "r²SCAN+U+SOC single point with band energies (20 atoms, 8 k-points, bands at 15 k-points): 5.0 min on 16 vCPUs (Intel Xeon).", "r²SCAN+U+SOC single point with band energies (20 atoms, 8 k-points, with a search for the band edges over many further k-points): 23 min on 32 vCPUs (Intel Xeon).", "Together these used 22 vCPU-hours."]}}